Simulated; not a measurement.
{"material": "amorphous Na₂Si₂O₅", "defect": "Ce in place of Si", "method": "These results are calculated by density functional theory, in the hybrid HSE06 unless a key names another functional. The film is modelled by 6 periodic cells, with no surface, which were chosen from 8 for a low energy, a wide gap and few dangling bonds. First the learned potential PET-MAD-S 1.6 quenched them from the melt at about 70 K/ps, with springs to keep hot anions from pairing. r²SCAN then aged each by keeping whichever of over 100 local disturbances lowered it, and r²SCAN+rVV10 relaxed it to zero stress. Plain r²SCAN then relaxed its atoms once more. Each site is a random Si atom of a cell. The film only relaxes about the defect, and isn't melted or annealed with it, so an impurity that was there during growth may be bonded otherwise. Our plane-wave PAW DFT code relaxed each charge at fixed volume and spin, first in r²SCAN (500 eV) from distorted starts and from the neighbouring charges' structures, and then in HSE06 (450 eV) from the best of those, at the k-point (¼, ¼, ¼), with Γ too for the band edges. Spin–orbit coupling and zero-point motion are left out. Charged cells have Kumagai and Oba's correction, and vertical levels that of Gake et al., both in our own code, with the film's dielectric constants from perturbation theory in r²SCAN, at Γ in one to three of its cells.", "known_error": "In our tests, mostly on vacancies, H and main-group guests in oxides and nitrides, a site's thermodynamic level in HSE06 moved by 0.05 eV in VASP at the same structures (root mean square), by 0.2 in a cell four times as large, and by 0.2 with 60% more starts, which moved a mean of six sites by 0.1. Most hardly moved, and a few by 1 eV or more. Those starts moved HSE06's vertical levels by 0.4 eV, and formation energies in both HSE06 and r²SCAN by 0.2, apart from two sites in Si₃N₄. Where we compared them, HSE06's gaps of such cells lay from about 1.5 eV under measured ones (SiO₂ and AlN) to about 1 over (Nb₂O₅), so whether a level near an edge is in a real film's gap isn't settled.", "check_against_measurements": "In HSE06, eleven vertical levels in amorphous oxides were 0.9 eV from measured absorption, photoemission and detrapping energies (root mean square), which misses our bar of 0.6, though an absorption also has the attraction that these leave out. The error in a change was 1.2 eV, against 2.1 for predicting none. HSE06's thermodynamic levels in two silicate glasses failed against redox potentials in melts: under 80% of pairs were in order, and changes were worse than predicting none. A melt compensates each charge and these cells don't, and the errors follow the defect's charge, by about 1 eV for each unit.", "warnings": ["Some of these results are doubtful; see the notes after them."], "definitions": "A level is the Fermi level at which two relaxed charges are equal in energy, whatever barrier lies between them. A vertical level keeps the atoms of its first charge, and has no attraction between electron and hole. Each method's edges are its own highest filled and lowest empty levels of the same cell with nothing added. They can be tail states, and they and the film's own traps can lie on the miscoordinated atoms that a fast quench leaves. U is the level at which a charge gains an electron less that at which it loses one. It is given only at sites where every carrier is on or beside the defect, and the spin on the Ce changes in both steps with no bond between anions made or broken, so its mean needn't be the difference of the mean levels. A carrier counts as spread if under about half of it lies in a sphere of 15 atoms' volume. So small a cell can't hold a shallow, hydrogen-like state. A state with no unpaired electron is spin-restricted. Each method has its own state of each charge, which is the lowest that it found, except that one with a spread carrier has to be 0.7 eV lower to count, and one with a carrier trapped elsewhere 0.5 eV. Charges that weren't tried can be lower, as the film itself can trap further carriers. A bond is any contact within 0.45 Å of the covalent radii's sum that no third atom bridges at over 80°. Formation energies have the Fermi level at the method's own valence edge, and exchange atoms with fcc Ce and Si. They leave out what the glass itself gained, where undoing the defect shows a gain. If the Ce held all the change, its formal valence would be the charge plus 4. An atom's spin or share is that in its Voronoi cell.", "charges_tried": ["+1", "0", "−1"], "site": "1 of 6", "place_angstrom": [8.54, 1.85, 8.61], "bonds_of_the_Si_that_was_there_in_r2scan": "O at 1.59, O at 1.61, O at 1.67, O at 1.69 Å", "the_host_cells_atoms_by_number_of_bonds_in_r2scan": {"Na": {"3": 1, "4": 3, "5": 14, "6": 6}, "O": {"2": 11, "3": 17, "4": 27, "5": 4, "6": 1}, "Si": {"4": 24}}, "structure_before_relaxing_made_from_the_r2scan_host": {"lattice_angstrom": [[12.011, 0.877, -0.035], [0.851, 10.772, -0.012], [-0.029, -0.018, 11.236]], "positions_angstrom": {"Na1": [7.62, 5.84, 0.8], "Na2": [4.38, 6.25, 11.84], "Na3": [0.44, 5.68, 6.76], "Na4": [9.49, 5.07, 7.86], "Na5": [1.37, 4.68, 10.1], "Na6": [3.37, 4.4, 6.81], "Na7": [8.81, 5.29, 3.95], "Na8": [2.99, 1.57, 0.55], "Na9": [11.95, 12.07, 7.56], "Na10": [4.65, 8.24, 6.2], "Na11": [1.61, 8.76, 6.43], "Na12": [2.65, 6.57, 4.48], "Na13": [12.1, 2.17, -1.08], "Na14": [5.91, 3.42, 10.38], "Na15": [7.43, 7.71, 9.42], "Na16": [8.22, 2.58, 5.24], "Na17": [9.99, 9.94, 6.75], "Na18": [7.41, 7.35, 6.47], "Na19": [9.39, 4.0, -0.16], "Na20": [5.84, 5.14, 4.78], "Na21": [8.21, 1.32, 0.25], "Na22": [3.17, 0.9, 8.67], "Na23": [13.35, 8.02, 1.17], "Na24": [2.75, 2.25, 4.67], "O25": [2.9, 6.75, 6.87], "O26": [1.02, 2.99, 0.22], "O27": [11.37, 6.9, 0.41], "O28": [0.86, 3.0, 5.67], "O29": [11.98, 9.86, 7.82], "O30": [2.44, 3.03, 2.46], "O31": [2.97, 10.06, 2.32], "O32": [6.03, 1.63, 2.39], "O33": [4.93, 4.0, 1.95], "O34": [5.46, 0.33, 7.29], "O35": [7.12, 3.8, 3.55], "O36": [1.44, 3.99, 8.05], "O37": [7.44, 8.08, 2.08], "O38": [8.1, 9.16, 7.69], "O39": [4.92, 1.45, 10.61], "O40": [9.59, 5.55, 1.85], "O41": [5.16, 1.25, 4.84], "O42": [7.55, 5.03, 6.58], "O43": [-0.01, 1.89, 2.36], "O44": [8.94, 8.11, 11.31], "O45": [8.95, 1.47, 7.12], "O46": [3.0, 8.96, 4.74], "O47": [6.07, 5.99, 10.39], "O48": [7.32, 3.4, 0.89], "O49": [5.43, 4.53, 8.25], "O50": [5.05, 10.17, 0.7], "O51": [12.51, 8.03, 5.18], "O52": [4.84, 8.09, 2.28], "O53": [6.32, 9.97, 3.37], "O54": [1.2, 10.86, 4.17], "O55": [10.55, 5.5, 5.42], "O56": [10.64, 9.71, 4.36], "O57": [11.06, 7.59, 2.88], "O58": [12.94, 9.41, 2.99], "O59": [3.64, 6.04, 9.37], "O60": [7.41, 0.73, 9.11], "O61": [3.64, 2.17, 6.77], "O62": [1.14, 6.76, 8.88], "O63": [2.75, 10.77, 10.45], "O64": [0.85, 8.82, 10.41], "O65": [2.97, 8.58, 8.86], "O66": [9.48, 9.9, 2.0], "O67": [9.66, 1.99, 9.76], "O68": [7.73, 3.33, 8.65], "O69": [10.6, 2.93, 4.62], "O70": [3.7, 4.48, 4.32], "O71": [10.75, 8.28, 9.52], "O72": [2.85, 5.65, 2.03], "O73": [6.28, 7.47, 4.47], "O74": [10.83, 11.92, 2.89], "O75": [7.56, 10.33, 0.49], "O76": [11.12, 3.67, 7.22], "O77": [6.26, 2.77, 6.53], "O78": [9.43, 5.98, 9.9], "O79": [1.09, 1.25, 7.94], "O80": [6.3, 9.84, 9.55], "O81": [3.18, 8.37, 0.29], "O82": [0.23, 4.48, 2.38], "O83": [5.69, 7.16, 7.97], "O84": [7.67, 0.48, 4.11], "Si85": [0.84, 2.69, 7.38], "Si86": [5.29, 6.03, 8.99], "Si87": [7.32, 10.38, 8.34], "Si88": [12.15, 8.95, 9.09], "Si89": [2.09, 9.58, 3.62], "Si90": [4.02, 9.2, 1.42], "Si91": [8.34, 9.1, 1.18], "Si92": [6.07, 0.66, 3.66], "Si93": [2.45, 9.25, 10.28], "Si94": [5.08, 1.65, 6.42], "Si95": [6.21, 8.36, 3.17], "Si96": [0.93, 3.14, 1.79], "Si97": [10.13, 7.22, 10.57], "Si98": [-0.75, 1.09, 3.53], "Si99": [6.15, 10.74, 10.91], "Si100": [11.22, 4.1, 5.61], "Si101": [11.81, 8.59, 3.91], "Si102": [9.86, 10.7, 3.35], "Si103": [6.78, 3.99, 7.48], "Si104": [10.98, 6.28, 1.92], "Si105": [2.73, 7.0, 8.41], "Si106": [6.43, 3.26, 2.22], "Si107": [3.49, 4.37, 2.73], "Ce108": [8.54, 1.85, 8.61]}}, "gap_in_hse06_ev": 5.46, "gap_in_r2scan_ev": 4.35, "levels": [{"charges": "+1/0", "above_valence_edge_in_hse06_ev": 0.88, "below_conduction_edge_in_hse06_ev": 4.58, "above_valence_edge_in_r2scan_ev": 0.21}, {"charges": "0/−1", "above_valence_edge_in_hse06_ev": 3.75, "below_conduction_edge_in_hse06_ev": 1.71, "above_valence_edge_in_r2scan_ev": 3.26}], "vertical_levels": [{"from_charge": "+1", "to_charge": "0", "above_valence_edge_in_hse06_ev": 1.98, "below_conduction_edge_in_hse06_ev": 3.48}, {"from_charge": "0", "to_charge": "+1", "above_valence_edge_in_hse06_ev": -0.13, "below_conduction_edge_in_hse06_ev": 5.59, "notes_on_hse06": ["Here it lies within the valence band."]}, {"from_charge": "−1", "to_charge": "0", "above_valence_edge_in_hse06_ev": 1.63, "below_conduction_edge_in_hse06_ev": 3.83}], "u_by_charge_in_hse06_ev": {"0": 2.87}, "states_in_hse06": [{"charge": "+1", "unpaired_electrons": 1, "carriers": "on or beside the defect", "lowest_of_the_charges_tried_at_fermi_levels": "below 0.88 eV", "formation_energy_in_r2scan_ev": -0.45, "correction_included_in_hse06_ev": 0.49, "bonds_of_the_added_Ce": "O at 1.90, O at 1.92, O at 2.14, O at 2.31, O at 2.72, O at 2.94 Å", "atoms_with_most_spin": [{"atom": "O45", "spin": 0.34, "from_the_added_atom_angstrom": 1.9, "bonds": "Ce at 1.90, Na at 2.44, Na at 2.44, Na at 2.49 Å"}, {"atom": "Ce108", "spin": 0.31}, {"atom": "O67", "spin": 0.27, "from_the_added_atom_angstrom": 1.9, "bonds": "Ce at 1.92, Na at 2.39, Na at 2.41, Na at 2.44 Å"}], "unpaired_electrons_tried_in_either_method": [1], "starts": {"HSE06": 3, "r²SCAN": 9}, "largest_force_ev_per_angstrom": 0.039, "relaxed_positions_of_atoms_that_moved_over_0.15_angstrom": {"Na1": [7.43, 5.9, 1.04], "Na4": [9.46, 5.29, 7.65], "Na5": [1.11, 4.74, 10.12], "Na6": [3.36, 4.31, 7.0], "Na8": [3.18, 1.65, 0.59], "Na9": [12.54, 11.79, 6.35], "Na10": [4.67, 8.39, 6.32], "Na11": [1.58, 8.5, 6.51], "Na13": [12.34, 2.15, -0.94], "Na15": [7.44, 7.56, 9.42], "Na16": [8.03, 2.68, 5.07], "Na17": [10.04, 9.47, 6.64], "Na18": [7.27, 7.22, 6.45], "Na19": [9.07, 4.25, -0.4], "Na21": [8.18, 1.43, 0.46], "Na24": [2.81, 2.31, 4.8], "O26": [1.21, 3.02, 0.2], "O28": [0.75, 2.9, 5.75], "O29": [11.93, 10.12, 7.89], "O34": [5.48, 0.12, 7.24], "O35": [7.02, 3.92, 3.5], "O36": [1.18, 3.93, 8.11], "O38": [8.09, 8.91, 7.6], "O39": [4.99, 1.36, 10.49], "O41": [5.3, 1.33, 4.9], "O42": [7.47, 4.94, 6.46], "O43": [-0.02, 1.86, 2.19], "O45": [9.26, 1.19, 6.56], "O46": [2.91, 9.09, 4.88], "O60": [7.62, 0.45, 8.87], "O61": [3.78, 2.12, 6.86], "O62": [1.11, 6.91, 8.81], "O63": [2.96, 10.76, 10.43], "O64": [0.96, 8.95, 10.4], "O67": [9.93, 2.05, 10.19], "O68": [8.02, 3.54, 8.65], "O69": [10.57, 2.96, 4.47], "O71": [10.78, 8.55, 9.62], "O76": [10.9, 3.49, 7.16], "O77": [6.46, 2.54, 6.82], "O78": [9.58, 6.15, 9.68], "O79": [0.91, 1.18, 7.97], "O80": [6.41, 9.7, 9.54], "Si85": [0.63, 2.63, 7.45], "Si87": [7.39, 10.16, 8.27], "Si88": [12.18, 9.13, 9.11], "Si94": [5.2, 1.55, 6.52], "Si98": [-0.78, 1.11, 3.37], "Ce108": [9.33, 1.65, 8.41]}}, {"charge": "0", "unpaired_electrons": 0, "lowest_of_the_charges_tried_at_fermi_levels": "above 0.88 eV and below 3.75 eV", "formation_energy_in_r2scan_ev": -0.23, "bonds_of_the_added_Ce": "O at 1.96, O at 1.98, O at 2.24, O at 2.37, O at 2.74, O at 3.09 Å", "unpaired_electrons_tried_in_either_method": [0], "starts": {"HSE06": 1, "r²SCAN": 8}, "largest_force_ev_per_angstrom": 0.048, "relaxed_positions_of_atoms_that_moved_over_0.15_angstrom": {"Na1": [7.46, 5.86, 0.98], "Na4": [9.46, 5.3, 7.65], "Na5": [1.05, 4.73, 10.11], "Na6": [3.36, 4.33, 6.99], "Na8": [3.17, 1.65, 0.57], "Na9": [12.44, 11.79, 6.36], "Na10": [4.66, 8.38, 6.32], "Na11": [1.6, 8.53, 6.52], "Na13": [12.27, 2.14, -0.91], "Na14": [6.01, 3.31, 10.24], "Na16": [8.09, 2.55, 5.08], "Na17": [10.01, 9.65, 6.63], "Na19": [9.15, 4.18, -0.4], "Na24": [2.83, 2.32, 4.8], "O26": [1.24, 3.02, 0.2], "O29": [11.97, 10.05, 7.88], "O32": [5.85, 1.68, 2.4], "O34": [5.5, 0.17, 7.29], "O36": [1.22, 3.93, 8.11], "O38": [8.1, 8.97, 7.65], "O41": [5.34, 1.32, 4.92], "O42": [7.46, 5.02, 6.42], "O43": [0.04, 1.81, 2.19], "O45": [9.31, 1.19, 6.5], "O46": [2.93, 9.06, 4.86], "O53": [6.18, 10.02, 3.43], "O60": [7.57, 0.5, 9.03], "O61": [3.8, 2.15, 6.85], "O63": [2.92, 10.77, 10.42], "O64": [0.95, 8.94, 10.42], "O66": [9.61, 9.85, 1.89], "O67": [9.98, 2.12, 10.2], "O68": [7.97, 3.67, 8.65], "O69": [10.63, 3.02, 4.42], "O71": [10.77, 8.55, 9.67], "O76": [10.95, 3.54, 7.13], "O77": [6.47, 2.6, 6.8], "O78": [9.59, 6.14, 9.68], "O79": [0.96, 1.17, 7.88], "O80": [6.38, 9.71, 9.57], "O82": [0.13, 4.39, 2.29], "O84": [7.65, 0.45, 3.89], "Si85": [0.66, 2.64, 7.41], "Si87": [7.41, 10.23, 8.34], "Si88": [12.17, 9.11, 9.13], "Si94": [5.23, 1.59, 6.54], "Si98": [-0.75, 1.11, 3.37], "Ce108": [9.31, 1.74, 8.38]}}, {"charge": "−1", "unpaired_electrons": 1, "carriers": "on or beside the defect", "lowest_of_the_charges_tried_at_fermi_levels": "above 3.75 eV", "formation_energy_in_r2scan_ev": 3.03, "correction_included_in_hse06_ev": 0.02, "bonds_of_the_added_Ce": "O at 2.02, O at 2.21, O at 2.40, O at 2.64, O at 2.89 Å", "atoms_with_most_spin": [{"atom": "Ce108", "spin": 1.0}], "unpaired_electrons_tried_in_either_method": [1], "starts": {"HSE06": 1, "r²SCAN": 8}, "largest_force_ev_per_angstrom": 0.034, "relaxed_positions_of_atoms_that_moved_over_0.15_angstrom": {"Na2": [4.35, 6.1, 12.0], "Na3": [0.11, 5.69, 6.75], "Na4": [9.39, 5.3, 7.91], "Na5": [1.09, 4.8, 10.14], "Na6": [3.52, 4.41, 6.74], "Na7": [8.6, 5.61, 3.86], "Na8": [3.35, 1.61, 0.75], "Na9": [12.53, 11.88, 6.28], "Na10": [4.62, 8.76, 6.67], "Na11": [1.45, 8.39, 6.39], "Na13": [12.23, 2.17, -0.67], "Na14": [6.13, 3.22, 10.31], "Na15": [7.27, 7.59, 9.41], "Na16": [8.13, 2.69, 5.18], "Na17": [9.83, 9.71, 6.6], "Na18": [7.15, 7.11, 6.38], "Na19": [9.19, 4.17, -0.25], "Na21": [8.65, 1.49, 0.95], "Na22": [2.92, 1.25, 8.88], "Na24": [2.57, 2.29, 4.91], "O25": [3.03, 6.76, 6.79], "O26": [1.53, 3.04, 0.16], "O27": [11.4, 6.8, 0.17], "O28": [0.61, 3.33, 6.08], "O29": [11.93, 10.14, 7.87], "O30": [2.39, 3.03, 2.65], "O31": [3.17, 10.01, 2.39], "O32": [5.88, 1.65, 2.49], "O34": [5.27, 0.06, 7.24], "O36": [-0.14, 4.11, 8.5], "O37": [7.54, 8.28, 1.87], "O38": [7.87, 8.81, 7.46], "O39": [4.96, 1.37, 10.46], "O40": [9.57, 5.74, 1.81], "O41": [5.01, 1.23, 4.91], "O42": [7.35, 4.89, 6.48], "O43": [0.11, 1.77, 1.96], "O44": [9.44, 8.58, 11.47], "O45": [9.67, 0.9, 5.35], "O46": [2.93, 9.22, 4.97], "O47": [5.89, 5.86, 10.46], "O49": [5.41, 4.37, 8.31], "O50": [5.22, 10.1, 0.67], "O51": [12.55, 7.83, 5.01], "O54": [1.39, 11.13, 4.06], "O55": [10.3, 5.6, 5.47], "O56": [10.6, 9.45, 4.32], "O57": [11.4, 7.63, 2.58], "O58": [13.04, 9.55, 3.1], "O59": [3.48, 5.86, 9.29], "O60": [7.65, 0.36, 8.49], "O61": [3.65, 2.15, 6.93], "O62": [1.15, 6.92, 8.55], "O65": [3.11, 8.53, 8.88], "O66": [9.38, 10.25, 2.35], "O67": [9.95, 2.11, 10.44], "O68": [7.91, 3.5, 8.67], "O69": [10.93, 3.34, 4.15], "O70": [3.68, 4.45, 4.46], "O71": [10.81, 8.28, 9.33], "O72": [2.81, 5.68, 2.24], "O73": [6.63, 7.28, 4.19], "O75": [7.75, 10.56, 0.42], "O76": [10.56, 3.33, 6.83], "O77": [6.33, 2.48, 6.78], "O78": [9.09, 6.36, 10.02], "O79": [0.62, 1.46, 8.16], "O80": [6.48, 9.72, 9.55], "O82": [0.19, 4.36, 2.13], "O83": [5.52, 7.02, 8.04], "O84": [7.52, 0.59, 4.29], "Si85": [0.06, 2.82, 7.63], "Si86": [5.17, 5.84, 9.04], "Si87": [7.32, 10.13, 8.15], "Si89": [2.19, 9.72, 3.68], "Si90": [4.17, 9.17, 1.42], "Si91": [8.56, 9.43, 1.28], "Si94": [5.03, 1.52, 6.52], "Si95": [6.4, 8.35, 3.06], "Si96": [1.06, 3.1, 1.66], "Si97": [10.12, 7.44, 10.55], "Si98": [-0.64, 1.2, 3.27], "Si99": [6.31, 10.71, 10.84], "Si100": [11.03, 4.23, 5.48], "Si102": [10.0, 10.98, 3.92], "Si104": [11.03, 6.29, 1.73], "Si107": [3.43, 4.36, 2.89], "Ce108": [9.45, 1.66, 8.54]}}], "notes_on_the_results": {"warnings": ["HSE06 often shares a hole between two O in silica, as at five of our six sites of Al there, where spin resonance finds it on one."]}}